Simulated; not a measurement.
{"formula": "TlRu2O8", "space_group": "C2/m", "property": "Bader charges", "method": {"name": "r²SCAN, with Bader's analysis of the density", "program": "our DFT code", "known_error": "In our tests on over 100 crystals, our DFT code's and VASP's mean charges of an element differed by 0.01 e in the median, and by about 0.3 e at most, in perchlorates, where our DFT code's match a calculation with all the electrons."}, "notes": ["Sites are numbered by element in the order of the structure's list, and are given only where an element's atoms differ by 0.05 e or more.", "A Bader charge is not an oxidation state: in a salt it's usually smaller, and in an alloy it also counts how the atoms share the space.", "Our own script averages the atoms' charges, and gives any maximum of the density on a bond between two like atoms of a non-metal or metalloid to those atoms.", "Electrons between the atoms, as in an electride, count as an atom's unless the density has a maximum there.", "The values leave out spin–orbit coupling.", "The remaining notes are on the crystal's structure and ground state.", "Without a U, r²SCAN can turn an insulating oxide or halide with moments into a metal.", "r²SCAN can give a metal moments that are too large, or that the real one lacks, and can choose the wrong order."], "structure": {"cell": {"a": 10.647, "b": 5.481, "c": 6.874, "beta": 110.98}, "sites": [["Tl", "2a", 0, 0, 0], ["Ru", "4i", 0.213, 0, 0.6971], ["O", "4i", 0.1619, 0, 0.4307], ["O", "4i", 0.3839, 0, 0.8069], ["O", "8j", 0.1489, 0.2456, 0.782]], "relaxed_in": "r²SCAN", "starting_structure": "a calculated one from the Alexandria database"}, "values": {"mean_charges_e": {"Tl": 0.96, "Ru": 2.33, "O": -0.7}, "charges_of_unlike_sites_e": {"O1": -0.76, "O2": -0.69, "O3": -0.68}, "mean_basin_volumes_Å3": {"Tl": 26.3, "Ru": 11.3, "O": 16.7}}, "ground_state": {"method": "r²SCAN", "program": "our DFT code", "energy_above_hull_meV_per_atom": 92, "magnetic_order": "ferromagnetic"}, "notes_on_the_results": {"notes": ["The basins leave out 3% of the cell, where the density is under 0.001 electrons per bohr³.", "The remaining notes are on the crystal's structure and ground state.", "The ground state's Fermi level lies about 0.3 eV above a gap of about 1.8 eV, with 1 electron between them for every 11 atoms."]}, "run_times": {"this_property": ["Our DFT code, r²SCAN single point with Bader charges (11 atoms, 540 k-points, spin-polarised): 60 s on 16 vCPUs (Intel Xeon)."]}}